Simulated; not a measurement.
{"formula": "Cu4CrSe4", "space_group": "I-42m", "property": "band gap", "method": {"name": "HSE06, without phonons or spin–orbit coupling", "program": "dft", "known_error": "In our tests HSE06 and r²SCAN disagreed on which magnets are half-metals, as on Co₂MnSi and Co₂FeSi, and we have no test of one spin's gap against measurement."}, "notes": ["HSE06 exaggerates a metal's splitting of the spins, and can make a half-metal of one that really has no such gap, or no moments.", "The calculation keeps the crystal's symmetry, so it could miss a gap that needs orbitals or charges to order, or atoms to pair.", "The remaining notes are on the crystal's structure and ground state.", "r²SCAN can give a metal moments that are too large, or that the real one lacks, and can choose the wrong order."], "structure": {"cell": {"a": 5.578, "c": 11.234}, "sites": [["Cu", "4c", 0, 0.5, 0], ["Cu", "4e", 0, 0, 0.2461], ["Cr", "2a", 0, 0, 0], ["Se", "8i", 0.2502, 0.2502, 0.1252]], "relaxed_in": "r²SCAN", "starting_structure": "a calculated one from the Alexandria database"}, "values": {"band_gap_eV": 0.0, "gap_of_one_spin_eV": 2.77}, "ground_state": {"method": "r²SCAN", "program": "dft", "energy_above_hull_meV_per_atom": 89, "band_gap_eV": 0.0, "magnetic_order": "ferromagnetic"}, "notes_on_the_results": {"notes": ["It is a half-metal in HSE06: the minority spin has a gap of 2.77 eV, with the Fermi level about 0.3 eV above the gap's lower edge.", "In r²SCAN it is a half-metal too."]}, "run_times": {"this_property": ["HSE06 single point with band energies, 2 runs (9 atoms, 5×5×5 k-mesh, bands at 8 k-points, spin-polarised): 1.8 to 1.9 min each on 16 vCPUs (AMD EPYC).", "PBEsol+U single point, 4 runs (9 atoms, 16 k-points, spin-polarised): 6 to 11 s each on 4 vCPUs (AMD EPYC), summing to 34 s.", "PBEsol+U search for the lowest filling of the orbitals (9 atoms, 16 k-points, spin-polarised, light settings): 8 s on 4 vCPUs (AMD EPYC).", "Together these used 62 vCPU-minutes."]}}